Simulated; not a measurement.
{"formula": "InGaO3", "space_group": "P6_3/mmc", "property": "core-level binding energy in X-ray photoemission", "of": {"line": "Ga 2p3/2"}, "method": {"name": "HSE06 without the valence electrons' spin–orbit coupling, with a core electron taken out of one atom in a supercell of 90 atoms, and the valence electrons relaxed (ΔSCF)", "program": "dft", "known_error": "In our tests without moments, this calculation in HSE06 put 15 measured lines of elements past Ti too low by 0.4 to 2.8 eV, so only differences between one element's crystals should be set against measurements."}, "notes": ["The hole leaves the supercell charged. The DFT code adds 0.49 eV for its periodic images, with the electrons' permittivity of 4.1 that it gives in r²SCAN.", "Counted from the valence band's top, an energy tells as much of that top as of the atom's charge, and a spectrum that is counted from the Fermi level would lie higher.", "The energies are the calculation's own, with no measured line to set their scale. In the supercell, the DFT code's search for a lower state of the electrons was off. Satellites, vibrations and surfaces are left out.", "The remaining notes are on the crystal's structure and ground state.", "The gap of an oxide of Zn, Cd, In or tetravalent Sn in r²SCAN is often half the real one."], "values": {"binding_energy_from_the_valence_band_top_eV": 1111.93, "counted_from": "the valence band's top"}, "structure": {"cell": {"a": 3.321, "c": 12.045}, "sites": [["In", "2a", 0, 0, 0], ["Ga", "2c", "1/3", "2/3", 0.25], ["O", "2b", 0, 0, 0.25], ["O", "4f", "1/3", "2/3", 0.0875]], "relaxed_in": "r²SCAN", "starting_structure": "a measured one from the Crystallography Open Database"}, "ground_state": {"method": "r²SCAN", "program": "dft", "energy_above_hull_meV_per_atom": 0, "magnetic_order": "none"}, "notes_on_the_results": {"notes": ["The same calculation in plain r²SCAN gives 1118.11 eV. Part of that difference is the core's own, and alike in all of the element's crystals."]}, "run_times": {"this_property": ["HSE06 single point (10 atoms, 72 k-points): 19 s on 16 vCPUs (Intel Xeon).", "r²SCAN DFPT permittivity and Born charges with their ground state (10 atoms, 243 k-points, 243-point k-mesh for the density and further k-points of its own for the field's response): 17 s on 16 vCPUs (AMD EPYC).", "pydefect, image-charge correction: 2 s on 4 vCPUs (AMD EPYC).", "HSE06 ΔSCF core-level binding energy from a ground state and a spin-polarised core-hole run (90 atoms, 2×2×2 k-mesh): 19 min on 32 vCPUs (AMD EPYC).", "r²SCAN single point (10 atoms, 72 k-points): 6 s on 4 vCPUs (AMD EPYC).", "r²SCAN ΔSCF core-level binding energy from a ground state and a spin-polarised core-hole run (90 atoms, 2×2×2 k-mesh): 71 s on 16 vCPUs (AMD EPYC).", "Together these used 11 vCPU-hours."]}}